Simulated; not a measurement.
{"formula": "Fe5O7", "space_group": "Cm", "property": "shifts of the vibrations at Γ with pressure", "method": {"name": "harmonic modes at Γ, from force constants by displacements in r²SCAN+U, in cells with 2% less and more volume, with the shape and atoms relaxed, in the same magnetic order", "program": "The DFT code, with our own scripts for the modes and their slopes", "known_error": "We haven't tested a magnet's slopes against measurement, but in 14 insulators without moments, half of 62 measured slopes, all under 10 cm⁻¹ per GPa, were met within 0.4."}, "notes": ["A Grüneisen parameter is −d ln ν/d ln V, and a slope is that times the frequency over the bulk modulus, both at zero pressure and 0 K.", "Under 50 cm⁻¹ neither a Grüneisen parameter nor a slope counts as a value, since a small error in the forces can change them much.", "In our tests, two codes' Grüneisen parameters differed by up to 0.15 for lines above 170 cm⁻¹, and mostly by up to 0.4 for those from 90 to 150, and none under 90 was compared. For a line near 90 cm⁻¹ that pressure softens fast, they were −5.9 and −4.4.", "Polar modes are taken at their transverse frequencies.", "The cell's angles change too, so the axes' changes needn't add up to the volume's.", "Wavevectors q are in the reciprocal axes of the conventional cell.", "The remaining notes are on the crystal's structure and ground state.", "In our tests on oxides, the gap in r²SCAN with a U missed measured ones by 0.5 eV on average, and was about as often too wide as too narrow.", "r²SCAN+U can choose the wrong magnetic order, or give one to a crystal that really has none.", "With a U, an order of the d orbitals can distort a crystal far more than it really does."], "caution": "Some of these results are doubtful; see the notes after them.", "values": {"highest_mode_slope_cm-1_per_GPa": 4.7, "highest_mode_gruneisen_parameter": 1.34, "least_gruneisen_parameter_of_modes_from_50_cm-1": 0.83, "modes": [{"frequency_cm-1": 11, "symmetry": "A″", "allowed_in": "Raman and infrared", "gruneisen_parameter": null, "slope_cm-1_per_GPa": null, "kinetic_energy_and_motion": "Fe 68%, O 32%"}, {"frequency_cm-1": 113, "symmetry": "A″", "allowed_in": "Raman and infrared", "gruneisen_parameter": 4.2, "slope_cm-1_per_GPa": 2.5, "kinetic_energy_and_motion": "Fe 89%"}, {"frequency_cm-1": 137, "symmetry": "A′", "allowed_in": "Raman and infrared", "gruneisen_parameter": 2.2, "slope_cm-1_per_GPa": 1.6, "kinetic_energy_and_motion": "Fe 71%, O 29%"}, {"frequency_cm-1": 141, "symmetry": "A″", "allowed_in": "Raman and infrared", "gruneisen_parameter": 1.7, "slope_cm-1_per_GPa": 1.3, "kinetic_energy_and_motion": "Fe 95%"}, {"frequency_cm-1": 144, "symmetry": "A″", "allowed_in": "Raman and infrared", "gruneisen_parameter": 2.1, "slope_cm-1_per_GPa": 1.6, "kinetic_energy_and_motion": "Fe 92%"}, {"frequency_cm-1": 151, "symmetry": "A′", "allowed_in": "Raman and infrared", "gruneisen_parameter": 4.9, "slope_cm-1_per_GPa": 3.9, "kinetic_energy_and_motion": "Fe 75%, O 25%"}, {"frequency_cm-1": 161, "symmetry": "A′", "allowed_in": "Raman and infrared", "gruneisen_parameter": 2.1, "slope_cm-1_per_GPa": 1.8, "kinetic_energy_and_motion": "Fe 88%"}, {"frequency_cm-1": 208, "symmetry": "A′", "allowed_in": "Raman and infrared", "gruneisen_parameter": 2.05, "slope_cm-1_per_GPa": 2.2, "kinetic_energy_and_motion": "Fe 84%, O 16%"}, {"frequency_cm-1": 230, "symmetry": "A′", "allowed_in": "Raman and infrared", "gruneisen_parameter": 1.93, "slope_cm-1_per_GPa": 2.3, "kinetic_energy_and_motion": "Fe 78%, O 22%"}, {"frequency_cm-1": 243, "symmetry": "A″", "allowed_in": "Raman and infrared", "gruneisen_parameter": 2.32, "slope_cm-1_per_GPa": 3.0, "kinetic_energy_and_motion": "O 68%, Fe 32%; stretches Fe–O"}, {"frequency_cm-1": 257, "symmetry": "A′", "allowed_in": "Raman and infrared", "gruneisen_parameter": 1.73, "slope_cm-1_per_GPa": 2.3, "kinetic_energy_and_motion": "O 59%, Fe 41%"}, {"frequency_cm-1": 262, "symmetry": "A′", "allowed_in": "Raman and infrared", "gruneisen_parameter": 0.83, "slope_cm-1_per_GPa": 1.1, "kinetic_energy_and_motion": "Fe 79%, O 21%"}, {"frequency_cm-1": 278, "symmetry": "A′", "allowed_in": "Raman and infrared", "gruneisen_parameter": 1.39, "slope_cm-1_per_GPa": 2.0, "kinetic_energy_and_motion": "Fe 54%, O 46%"}, {"frequency_cm-1": 279, "symmetry": "A″", "allowed_in": "Raman and infrared", "gruneisen_parameter": 3.34, "slope_cm-1_per_GPa": 4.9, "kinetic_energy_and_motion": "O 78%, Fe 22%; stretches Fe–O"}, {"frequency_cm-1": 325, "symmetry": "A′", "allowed_in": "Raman and infrared", "gruneisen_parameter": 1.93, "slope_cm-1_per_GPa": 3.3, "kinetic_energy_and_motion": "O 54%, Fe 46%; stretches Fe–O"}, {"frequency_cm-1": 329, "symmetry": "A′", "allowed_in": "Raman and infrared", "gruneisen_parameter": 1.5, "slope_cm-1_per_GPa": 2.6, "kinetic_energy_and_motion": "O 74%, Fe 26%"}, {"frequency_cm-1": 341, "symmetry": "A″", "allowed_in": "Raman and infrared", "gruneisen_parameter": 1.57, "slope_cm-1_per_GPa": 2.8, "kinetic_energy_and_motion": "O 91%; stretches Fe–O"}, {"frequency_cm-1": 345, "symmetry": "A″", "allowed_in": "Raman and infrared", "gruneisen_parameter": 1.16, "slope_cm-1_per_GPa": 2.1, "kinetic_energy_and_motion": "O 93%; stretches Fe–O"}, {"frequency_cm-1": 349, "symmetry": "A″", "allowed_in": "Raman and infrared", "gruneisen_parameter": 1.19, "slope_cm-1_per_GPa": 2.2, "kinetic_energy_and_motion": "O 93%"}, {"frequency_cm-1": 351, "symmetry": "A′", "allowed_in": "Raman and infrared", "gruneisen_parameter": 1.75, "slope_cm-1_per_GPa": 3.2, "kinetic_energy_and_motion": "O 74%, Fe 26%; stretches Fe–O"}, {"frequency_cm-1": 357, "symmetry": "A′", "allowed_in": "Raman and infrared", "gruneisen_parameter": 1.27, "slope_cm-1_per_GPa": 2.4, "kinetic_energy_and_motion": "Fe 79%, O 21%"}, {"frequency_cm-1": 381, "symmetry": "A″", "allowed_in": "Raman and infrared", "gruneisen_parameter": 2.08, "slope_cm-1_per_GPa": 4.2, "kinetic_energy_and_motion": "O 97%; stretches Fe–O"}, {"frequency_cm-1": 386, "symmetry": "A′", "allowed_in": "Raman and infrared", "gruneisen_parameter": 1.35, "slope_cm-1_per_GPa": 2.7, "kinetic_energy_and_motion": "O 77%, Fe 23%; stretches Fe–O"}, {"frequency_cm-1": 405, "symmetry": "A′", "allowed_in": "Raman and infrared", "gruneisen_parameter": 1.19, "slope_cm-1_per_GPa": 2.5, "kinetic_energy_and_motion": "O 60%, Fe 40%; stretches Fe–O"}, {"frequency_cm-1": 421, "symmetry": "A″", "allowed_in": "Raman and infrared", "gruneisen_parameter": 1.69, "slope_cm-1_per_GPa": 3.7, "kinetic_energy_and_motion": "O 96%; stretches Fe–O"}, {"frequency_cm-1": 444, "symmetry": "A′", "allowed_in": "Raman and infrared", "gruneisen_parameter": 1.47, "slope_cm-1_per_GPa": 3.4, "kinetic_energy_and_motion": "O 94%; stretches Fe–O"}, {"frequency_cm-1": 464, "symmetry": "A′", "allowed_in": "Raman and infrared", "gruneisen_parameter": 1.31, "slope_cm-1_per_GPa": 3.2, "kinetic_energy_and_motion": "O 94%; stretches Fe–O"}, {"frequency_cm-1": 506, "symmetry": "A′", "allowed_in": "Raman and infrared", "gruneisen_parameter": 1.3, "slope_cm-1_per_GPa": 3.5, "kinetic_energy_and_motion": "O 96%"}, {"frequency_cm-1": 519, "symmetry": "A′", "allowed_in": "Raman and infrared", "gruneisen_parameter": 1.11, "slope_cm-1_per_GPa": 3.0, "kinetic_energy_and_motion": "O 90%"}, {"frequency_cm-1": 544, "symmetry": "A′", "allowed_in": "Raman and infrared", "gruneisen_parameter": 1.25, "slope_cm-1_per_GPa": 3.6, "kinetic_energy_and_motion": "O 94%; stretches Fe–O"}, {"frequency_cm-1": 584, "symmetry": "A′", "allowed_in": "Raman and infrared", "gruneisen_parameter": 1.18, "slope_cm-1_per_GPa": 3.6, "kinetic_energy_and_motion": "O 94%; stretches Fe–O"}, {"frequency_cm-1": 611, "symmetry": "A′", "allowed_in": "Raman and infrared", "gruneisen_parameter": 1.24, "slope_cm-1_per_GPa": 4.0, "kinetic_energy_and_motion": "O 97%; stretches Fe–O"}, {"frequency_cm-1": 661, "symmetry": "A′", "allowed_in": "Raman and infrared", "gruneisen_parameter": 1.34, "slope_cm-1_per_GPa": 4.7, "kinetic_energy_and_motion": "O 93%; stretches Fe–O"}], "bulk_modulus_GPa": 191, "percent_change_of_axes_for_1_percent_of_volume": {"a": 0.3, "b": 0.3, "c": 0.41}}, "structure": {"cell": {"a": 9.618, "b": 2.882, "c": 8.766, "beta": 105.07}, "sites": [["Fe", "2a", 0, 0, 0], ["Fe", "2a", 0.1067, 0, 0.4027], ["Fe", "2a", 0.217, 0, 0.826], ["Fe", "2a", 0.4116, 0, 0.5965], ["Fe", "2a", 0.8072, 0, 0.222], ["O", "2a", 0.0619, 0, 0.6267], ["O", "2a", 0.1435, 0, 0.1956], ["O", "2a", 0.369, 0, 0.0423], ["O", "2a", 0.4572, 0, 0.3697], ["O", "2a", 0.6068, 0, 0.9084], ["O", "2a", 0.7631, 0, 0.4692], ["O", "2a", 0.844, 0, 0.7706]], "relaxed_in": "r²SCAN+U (U = 2.5 eV on Fe)", "starting_structure": "a calculated one from the Materials Project"}, "ground_state": {"method": "r²SCAN+U", "program": "dft", "energy_above_hull_meV_per_atom": 126, "magnetic_order": "ferrimagnetic"}, "notes_on_the_results": {"notes": ["The line at 11 cm⁻¹ would turn imaginary within the range of volume, so its slope holds only close to the relaxed crystal.", "The lowest frequency is too near zero to tell whether the crystal would distort, since for such a vibration a real one under 20 cm⁻¹ can't be told from an imaginary one.", "Its harmonic spectrum, by frozen waves, has a mode of 36i cm⁻¹ at q = (0, 0, 1/2), so the crystal may distort at 0 K, and all of this is for the undistorted structure.", "The remaining notes are on the crystal's structure and ground state.", "The crystal's relaxation began in space group C2/m with 12 atoms in the primitive cell, and didn't keep that symmetry."]}, "run_times": {"this_property": ["r²SCAN+U relaxation in a fixed cell, 7 runs (12 atoms, 400 k-points, spin-polarised): from 65 s to 3.2 min (both of those: 7 steps) on 16 vCPUs, summing to 16 min.", "r²SCAN+U finite-difference Γ-point phonons with their ground state, 4 runs (12 atoms, spin-polarised): from 21 min (225 k-points) to 63 min (800 k-points) on 16 vCPUs (Intel Xeon), summing to 3.2 h.", "Together these used 55 vCPU-hours."]}}